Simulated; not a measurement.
{"formula": "YAgGe2", "space_group": "P4/mmm", "property": "optical response and colour of a metal", "method": {"name": "r²SCAN", "program": "dft", "known_error": "In our tests on 21 metals, its reflectance near 633 nm missed the measured one by 4 percentage points in the median, but by 19 to 28 in copper, TiN and AuAl₂, and in an earlier test by 38 in VN."}, "notes": ["The spectrum is that of independent particles, without local fields or spin–orbit coupling. The free electrons' damping isn't calculated, but taken as 0.1 eV. The transitions between bands are smeared by 0.1 eV, and their lifetimes, which would smooth peaks and dips, are left out.", "A reflectance is a flat surface's at normal incidence, and the colour is that of its mirror reflection in daylight. They and ε are means over polarisations. The film is free-standing and has that mean ε, and the sunlight is AM1.5G. The sphere is far smaller than the wavelength, and a value for a range is a mean over photon energy.", "r²SCAN puts the filled d bands of Ag too high, so any transitions from them begin too low, in a true metal by some tenths of an eV.", "The lowest plasmon is taken as the first energy at which ε₁ rises through zero with an ε₂ under 2, or under 5 if that zero is sharp. The strongest peak of energy loss can lie far higher. Over 8 eV ε₁ often grazes zero, so the plasmon can be many eV wide, and another zero could have counted. Its energy hasn't been tested against measurement."], "structure": {"cell": {"a": 4.397, "c": 4.099}, "sites": [["Y", "1a", 0, 0, 0], ["Ag", "1c", 0.5, 0.5, 0], ["Ge", "2e", 0, 0.5, 0.5]], "relaxed_in": "r²SCAN", "starting_structure": "a calculated one from the Alexandria database"}, "values": {"unscreened_plasma_energy_of_free_electrons_eV": 6.17, "least_unscreened_plasma_energy_over_polarisations_eV": 6.1, "polarisation_of_plasmon_and_onset": "none, as they are those of the mean ε", "lowest_plasmon_eV": 14.82, "interband_onset_eV": null, "reflectance_percent": {"450 nm": 60, "550 nm": 65, "633 nm": 68, "650 nm": 69}, "permittivity_at_633_nm": {"ε1": -13, "ε2": 17}, "interband_ε2": {"0.5 eV": 81, "0.75 eV": 85, "1 eV": 46, "1.25 eV": 30, "1.5 eV": 23, "2 eV": 17, "3 eV": 11, "5 eV": 6.2}, "plasmonic_quality_−ε1/ε2_at_633_nm": 0.76, "colour_CIELAB": {"L*": 85, "a*": 0, "b*": 5, "C*": 5}, "sunlight_absorbed_by_an_opaque_piece_percent": 28, "daylight_through_a_10_nm_film_percent": 25, "width_of_hyperbolic_range_eV": 0.0, "absorption_of_a_small_sphere_in_water_um2_per_um3": {"400 to 700 nm": 16, "700 to 1350 nm": 3.6}, "mean_interband_ε2_from_800_to_2500_nm": 52}, "ground_state": {"method": "r²SCAN", "program": "dft", "energy_above_hull_meV_per_atom": 166, "magnetic_order": "none"}, "notes_on_the_results": {"notes": ["The free electrons' plasma energy is 6.17 eV (6.1 across c and 6.3 along c). With the transitions between bands, the lowest plasmon lies at 14.82 eV, where the mean ε₁ rises through zero and ε₂, with the free electrons' part, is 0.50.", "The mean ε₂ of the transitions between bands is already over 1 at 0.3 eV, the lowest energy that is looked at, so no onset is given. A clear window, in which it stays under 1 just above the plasmon, is looked for only where the plasmon lies under 5 eV.", "At 633 nm, by axis, ε is −17 + 18i across c and −5.1 + 16i along c. Depending on the polarisation, it reflects 74% across c and 57% along c, a contrast of 17 points.", "The absorption of a small sphere of it in water has no strong, clear peak between 0.5 and 5 eV, but rises to 80 μm² per μm³ by 5 eV. The sphere's plasmon needs ε₁ near −3.5 and a small ε₂.", "From 2.80 eV to 3.03 eV, ε₁ is negative for one polarisation and positive for another. But to count as hyperbolic it has to be larger in size than ε₂ in both, and no such range is 0.05 eV wide. Within that stretch it comes nearest at 2.90 eV, where ε is −9.6 + 11i across c and 0.24 + 13i along c."]}, "run_times": {"this_property": ["r²SCAN single point with independent-particle optics (4 atoms, 686 k-points, 59 bands, k·p interpolation between the k-points): 60 s on 4 vCPUs (Intel Xeon)."]}}